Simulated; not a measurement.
{"formula": "LiHoW2O8", "space_group": "P2/c", "property": "elastic stiffness", "method": {"name": "r²SCAN, from the stresses under strains of about 1% with the atoms relaxed, at 0 K", "program": "our DFT code", "known_error": "In our tests of r²SCAN on semiconductors and insulators without moments, the bulk modulus was typically 6% from the measured one (167 crystals), and the shear modulus 4%, mostly too high (57)."}, "notes": ["The constants are the independent ones, in Voigt's notation, with x along a and y in the plane of a and b.", "The first three moduli are a polycrystal's, as Hill's means of Reuss's and Voigt's bounds, and they give the sound speeds and the Debye temperature. The hydrostatic bulk modulus is a single crystal's, in the limit of zero pressure. The minimum conductivity is Cahill's estimate of what vibrations alone would carry in the same solid fully disordered, at high temperature, and isn't the crystal's.", "An elastically stable crystal can still have unstable vibrations.", "With 4f held in the core, any softening from those electrons' order or their response to a strain is left out. In our tests on 19 such crystals of trivalent lanthanides, eight of them elements, the bulk modulus was typically 4% from the measured one.", "The values leave out spin–orbit coupling.", "The remaining notes are on the crystal's structure and ground state.", "Ho is calculated as trivalent, with its 4f electrons held in the core, so their moment and levels are left out. Its PAW file is pslibrary's, regenerated with an added f projector that was set by agreement with VASP.", "The gap in r²SCAN is usually too narrow, but the 4f levels that are left out, above all Pr's and Tb's, can really lie inside a wide gap, and make the real one narrower still.", "The ground state's values with spin–orbit coupling are our DFT code's without it, plus the changes that VASP finds in r²SCAN, since our DFT code can't add it with our PAW files that hold 4f electrons in the core."], "caution": "Some of these results are doubtful; see the notes after them.", "structure": {"cell": {"a": 4.976, "b": 5.842, "c": 10.849, "beta": 113.82}, "sites": [["Li", "2e", 0, 0.2615, 0.25], ["Ho", "2f", 0.5, 0.6925, 0.25], ["W", "4g", 0.2658, 0.1813, 0.0176], ["O", "4g", 0.1483, 0.1085, 0.5955], ["O", "4g", 0.2268, 0.373, 0.1364], ["O", "4g", 0.2867, 0.3692, 0.8919], ["O", "4g", 0.3527, 0.0864, 0.3863]], "relaxed_in": "r²SCAN", "starting_structure": "a calculated one from the Materials Project"}, "values": {"bulk_modulus_GPa": 93.7, "shear_modulus_GPa": 37.3, "young_modulus_GPa": 98.7, "poisson_ratio": 0.32, "elastically_stable": true, "elastic_constants_GPa": {"C11": 204, "C12": 63.2, "C13": 82.6, "C22": 120, "C23": 66.2, "C33": 200, "C44": 24.4, "C55": 40.1, "C66": 57.6, "C15": -5.9, "C25": 36.8, "C35": 0.7, "C46": 16.3}, "density_g_per_cm3": 7.68, "hydrostatic_bulk_modulus_GPa": 82.1, "bulk_modulus_bounds_GPa": [82.1, 105], "shear_modulus_bounds_GPa": [29.4, 45.2], "universal_anisotropy_index": 3.0, "bulk_over_shear_modulus": 2.51, "young_moduli_along_x_y_z_GPa": [142, 54.1, 144], "linear_compressibilities_along_x_y_z_per_TPa": [1.07, 9.75, 1.36], "longitudinal_sound_speed_km_per_s": 4.32, "transverse_sound_speed_km_per_s": 2.2, "mean_sound_speed_km_per_s": 2.47, "debye_temperature_K": 321, "minimum_lattice_thermal_conductivity_W_per_m_K": 0.93}, "ground_state": {"method": "r²SCAN", "program": "our DFT code", "energy_above_hull_meV_per_atom": 0, "magnetic_order_without_4f_moments": "none"}, "notes_on_the_results": {"notes": ["The crystal is so anisotropic that its polycrystal's shear modulus, and what follows from that, is only a rough guide."]}, "run_times": {"this_property": ["Our DFT code, r²SCAN relaxation in a fixed cell for the elastic constants, 9 runs (24 atoms, 72 k-points): from 21 s (5 steps) to 40 s (7 steps) on 16 vCPUs (AMD EPYC), summing to 4.4 min."]}}